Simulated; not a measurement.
{"formula": "BaTiTeO6", "space_group": "P-31c", "property": "electric field gradients and quadrupole couplings", "method": {"name": "r²SCAN", "program": "dft", "known_error": "In our tests on 74 crystals, 83 quadrupole couplings of various elements lay typically 10% from the measured ones, and within 25% four times in five, though small ones can be far off."}, "notes": ["The gradients are for atoms at rest. Vzz is the tensor's principal value of largest size. A coupling is the size of eQVzz/h, for the isotope's tabulated quadrupole moment Q (Stone, IAEA, INDC(NDS)-0833, 2021).", "Spin–orbit coupling is left out, which can move the gradients at and beside Te. In our tests it moved some heavy elements' by next to nothing, and Bi's in Bi₂Se₃ by over half.", "The remaining notes are on the crystal's structure and ground state.", "In a wide-gap oxide of Ti, V, Nb, Ta, Mo or W, the gap in r²SCAN is typically 0 to 15% below the measured edge of absorption, by our tests."], "structure": {"cell": {"a": 5.233, "c": 11.494}, "sites": [["Ba", "2b", 0, 0, 0], ["Ti", "2c", "1/3", "2/3", 0.25], ["Te", "2d", "2/3", "1/3", 0.25], ["O", "12i", 0.0058, 0.3938, 0.6548]], "relaxed_in": "r²SCAN", "starting_structure": "a calculated one from the Alexandria database"}, "values": {"sites": {"Ba": {"Vzz_1e21_V_per_m2": -9.7, "asymmetry": 0.0, "isotope": "137Ba", "quadrupole_coupling_size_MHz": 55.4, "highest_NQR_line_MHz": 27.7}, "Ti": {"Vzz_1e21_V_per_m2": 1.14, "asymmetry": 0.0, "Vzz_axis": "along c", "isotope": "49Ti", "quadrupole_coupling_size_MHz": 6.79, "highest_NQR_line_MHz": 1.45}, "Te": {"Vzz_1e21_V_per_m2": 0.0}, "O": {"Vzz_1e21_V_per_m2": 9.06, "asymmetry": 0.13, "isotope": "17O", "quadrupole_coupling_size_MHz": 5.61, "highest_NQR_line_MHz": 1.68}}}, "ground_state": {"method": "r²SCAN", "program": "dft", "energy_above_hull_meV_per_atom": 0, "magnetic_order": "none"}, "notes_on_the_results": {"notes": ["At Te, Vzz is under 0.005 in size, and is counted as zero."]}, "run_times": {"this_property": ["r²SCAN single point with electric field gradients (18 atoms, 196 k-points): 15 s on 4 vCPUs (AMD EPYC)."]}}